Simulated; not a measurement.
{"formula": "Y2Ti4Co3N3", "space_group": "C2/c", "property": "magnetic ground state among collinear orders", "method": {"name": "r²SCAN", "program": "dft", "known_error": "On metals of V to Ni other than oxides and halides in our tests, it told rightly whether a magnet has a net moment or is an antiferromagnet in 82 of 96, made strong magnets' net moments 14% too large on average, and gave moments to 13 of 22 that have no magnetic order. Its competing phases and elements may have used any of our builds. Put on one zero, their energies agreed within 0.13 meV per atom in nine of ten, but about one magnetic run in fifty ended in another state."}, "notes": ["The moments are spins alone, and a site's is that within a sphere whose radius is about 0.4 of its atom's shortest bond.", "A label such as Ti1 counts that element's sites, in the structure's order.", "Plain r²SCAN's moments in the antiferromagnetic metals that we tested were about right where the measured ones are large, but 1 to 2 μB too high where those are about 2 μB or less. Plain r²SCAN also gives moments, small or large, to many metals that have no magnetic order.", "r²SCAN puts the magnetic metals Cr, Fe and Co too low in energy beside many of their compounds, so this crystal's energy above the hull may be too high."], "caution": "Some of these results are doubtful; see the notes after them.", "structure": {"cell": {"a": 9.209, "b": 5.348, "c": 13.293, "beta": 103.7}, "sites": [["Y", "8f", 0.04, 0.0823, 0.8778], ["Ti", "8f", 0.1126, 0.4104, 0.0871], ["Ti", "8f", 0.2237, 0.4189, 0.4127], ["Co", "4e", 0, 0.4201, 0.25], ["Co", "8f", 0.2489, 0.1652, 0.2502], ["N", "4c", 0.25, 0.25, 0], ["N", "8f", 0.0874, 0.2626, 0.4998]], "relaxed_in": "r²SCAN", "starting_structure": "a calculated one from the Open Quantum Materials Database"}, "values": {"magnetic_order": "antiferromagnetic", "kind_of_order_is_decided_in_this_method": true, "net_moment_μB_per_formula_unit": 0.0, "site_moments_μB": {"Y": [0.08, -0.08], "Ti1": [0.22, -0.22], "Ti2": [0.22, -0.22], "Co1": [1.46, -1.46], "Co2": [1.43, -1.43]}, "list_of_orders": [{"order": "the ground state's order (spins opposed in none of the Co1–Co2 pairs at 2.65 Å and all at 6.52 Å)", "energy_meV_per_magnetic_atom": -17.6}, {"order": "spins opposed in 1/4 of the Co1–Co2 pairs at 2.65 Å and 3/4 at 6.52 Å", "energy_meV_per_magnetic_atom": -5.9}, {"order": "spins opposed in 1/4 of the Co1–Co2 pairs at 2.65 Å and half at 6.52 Å", "energy_meV_per_magnetic_atom": -3.0}, {"order": "parallel spins", "energy_meV_per_magnetic_atom": 0}, {"order": "spins opposed in all of the Co1–Co2 pairs at 2.65 Å and none at 6.52 Å", "energy_meV_per_magnetic_atom": 21}]}, "ground_state": {"method": "r²SCAN", "program": "dft", "energy_above_hull_meV_per_atom": 138}, "notes_on_the_results": {"notes": ["By their coarse meshes of k-points, the list's energies can be several meV off.", "Spins are parallel out to 5.35 Å, and opposed in all of the Co1–Co2 pairs at 6.51 Å and in all of the Co2–Co2 pairs at 6.70 Å. The spins form alternating (001) layers, 6.5 Å apart. The pairs that N bridges at over 140° are Ti–N–Ti at 4.17 Å (174 to 180°) and 4.20 Å (180°), all opposed.", "This is the lowest state found from 20 collinear starts. The list's distances and energies, per Co, are from rougher runs with fewer k-points, on the structure relaxed from parallel spins. With the two compared states relaxed and with the full k-points, this state lies 18.5 meV per Co below parallel spins. The list leaves out further states, from +0.4 up."]}}